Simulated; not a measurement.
{"formula": "Mg5Au4Zn4", "space_group": "I4/m", "property": "plasma frequency and Fermi velocity", "method": {"name": "r²SCAN", "program": "The DFT code and BoltzTraP2 26.3.1", "known_error": "In our tests on 28 metals, its plasma frequencies missed the measured ones by 13% in the median and were mostly too high, most of all in the magnets Fe and FeSn, at 1.7 and 2.6 times the measured."}, "notes": ["BoltzTraP2 interpolated the bands from 2639 irreducible k-points. The sums over the Fermi surface are at 300 K, without spin–orbit coupling. The plasma frequency is Drude's, unscreened. All electrons are taken to have one mean free path λ, which isn't calculated. Correlations that make electrons heavier are left out."], "values": {"plasma_frequency_eV": 5.57, "rms_fermi_velocity_1e5_m_per_s": 8.96, "resistivity_times_mean_free_path_1e-16_ohm_m2": 15.3, "lowest_plasma_frequency_eV": 4.98, "highest_plasma_frequency_eV": 6.59, "resistivity_times_mean_free_path_along_best_axis_1e-16_ohm_m2": 11.4, "resistivity_times_mean_free_path_along_worst_axis_1e-16_ohm_m2": 18.4}, "structure": {"cell": {"a": 10.853, "c": 3.939}, "sites": [["Mg", "2a", 0, 0, 0], ["Mg", "8h", 0.2936, 0.3679, 0], ["Au", "8h", 0.0595, 0.2399, 0], ["Zn", "8h", 0.1021, 0.5736, 0]], "relaxed_in": "r²SCAN", "starting_structure": "a calculated one from the Alexandria database"}, "ground_state": {"method": "r²SCAN", "program": "dft", "energy_above_hull_meV_per_atom": 31, "magnetic_order": "none"}, "notes_on_the_results": {"notes": ["The plasma frequency is 4.98 eV in the ab plane and 6.59 along c, with a root mean square of 5.57. On their own k-mesh, these sums have 0.26 states per eV and atom at the Fermi level.", "The resistivity times λ is 18.4 × 10⁻¹⁶ Ω m² in the ab plane and 11.4 along c, with a harmonic mean of 15.3."]}, "run_times": {"this_property": ["r²SCAN single point with band energies, 11 runs (13 atoms, 180 k-points): from 11 s (bands at 53 k-points) to 42 s (bands at 1,076 k-points) on 16 vCPUs (AMD EPYC), summing to 4.7 min.", "BoltzTraP2, band interpolation and Boltzmann transport, 5 runs (13 atoms, 7 bands): from 13 s (53 irreducible k-points) to 69 s (2,639 irreducible k-points) on 4 vCPUs (AMD EPYC), summing to 2.3 min.", "Together these used 84 vCPU-minutes."]}}